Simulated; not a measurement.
{"step": "SiH2F2* → SiH2F* + F*", "face": "NiSi(010)", "about": "Part of a network of reactions for the thermal atomic layer deposition of NiSi on itself. The slab was cut from the crystal at rev-vdW-DF2's lattice (a = 5.156, b = 3.364, c = 5.600 Å), and is 6.7 Å thick, with its lowest 40% of atoms held and Ni and Si outermost. In rev-vdW-DF2 its surface energy is 16% above that of the lowest face that was tried, (111), at chemical potentials midway between those of the film's equilibria with its two neighbouring solids. In rev-vdW-DF2's tests of this slab with Cl, CO and an adatom, a finer k-mesh than the energies' moved an energy of adsorption by up to 0.01 eV (0.9%), a wider cell (where the site was the same) by 0.05 eV (3.9%), and more held layers by 0.03 eV (2.3%), where the percentages are of those energies' mean size. Large adsorbates in the wide cell also shift the top atoms sideways, by up to 0.5 Å, which those tests don't cover. ", "method": "Plane-wave PAW DFT in our DFT code. rev-vdW-DF2 made the structures and vibrations, from starts that learned potentials proposed, and r²SCAN+rVV10, optB88-vdW and RPBE are single points on those structures. optB88-vdW is close kin to rev-vdW-DF2, so their agreement shows little, and RPBE has no dispersion, so it binds large fragments too weakly. A star marks what is adsorbed. Each fragment is alone in its cell on a clean face, where a film that grows is crowded and rough. Energies are electronic, with no zero-point energy unless they say so. The slab is Ni40Si40, with its lowest 32 atoms held, in a cell of 1.16 nm² by 22.5 Å, with a dipole correction. Its k-mesh is 2×2 shifted for structures and 3×3 shifted for energies, which are extrapolated from a Gaussian smearing of 0.2 eV. Each energy had a search for lower electronic states. rev-vdW-DF2's also tested for a magnet, and the other methods have spin only where it found one. Wavenumbers are with the slab held still, so by the reduced mass the stretch of a bond to one of its atoms is too low, by up to about half where that atom is much the lighter. Reactants and products are each at their lowest found, and apart, from runs that aren't among those timed here. For a metal complex that any cycle doses, a whole silane, H2, O2, O3 and N2O, that is only among the forms in which it lands from the gas. Free molecules and solids were relaxed in rev-vdW-DF2 too, in cells and meshes of their own, and each method has one cutoff for them and the slab. Atoms count as bonded within 1.22 times the sum of their covalent radii plus 0.1 Å, and hollows of different stacking aren't told apart.", "search": "The learned potential PET-MAD began 18 scans and 40 guesses with the bonds half made, and refined the lowest, which it also tried at 24 other places. Another learned potential climbed from 32 copies of the lowest tops. DFT tried 3 of the lowest paths, and a lower one may exist. Moves between sites and conformers are taken to be faster than the step. One calculator jumped between all these structures, which is the likely cause of any warning on its trajectory's energy.", "known_errors": ["Against 15 barriers of small molecules on Ru, Rh, Ir and NiAl, derived from measurements (three are those of functionals that match molecular beams, one of them RPBE), the mean absolute error was 0.41 eV (46% of the mean size) in rev-vdW-DF2, 0.50 (55%) in r²SCAN+rVV10, 0.35 (39%) in optB88-vdW and 0.16 (18%) in RPBE. On average rev-vdW-DF2 put the 7 from the gas 0.56 eV (77%) too low, the 5 splittings on the surface 0.29 eV (31%) too low and the 3 recombinations 0.28 eV (22%) too high. In rev-vdW-DF2, 29 differences between them of over 0.2 eV (0.87 on average) were 58% off, and 86% had the right sign. So rev-vdW-DF2 missed our pass mark (0.2 eV and 25%, with differences under 50% off and 85% right in sign). RPBE met it. Trends between faces are barely tested. No measured case had a halogen, a precursor or a large ligand, or was on Mo or a silicide.", "A random 162 steps were searched again on PET-MAD alone, about three times as hard and from another seed. In rev-vdW-DF2 its top was over 0.1 eV lower (about 14% of a typical barrier) in 24, and that much higher in 11. Only 10 of the lower ones were converged saddles that lead to the products, and those were at most 0.5 eV lower.", "As a test of the program alone, VASP made r²SCAN+rVV10 single points on the same structures for 1099 steps of smaller fragments without spin. Its barriers differed from our DFT code's by a mean 0.004 eV (0.6% of their mean size), and by at most 0.03."], "outcome": "The top is a saddle that was converged on DFT's forces, with a negative curvature along its mode. DFT relaxations from its two sides gave the structures before and after it. Those could stop at 0.05 eV/Å, so either may be a shelf and no true minimum.", "top_above_the_reactants_eV": {"rev-vdW-DF2": 0.75, "r²SCAN+rVV10": 0.77, "optB88-vdW": 0.79, "RPBE": 0.85, "range": "0.10 eV, 13% of their mean size (0.04 eV without RPBE)"}, "top_above_the_free_molecule_eV": {"rev-vdW-DF2": -0.07, "r²SCAN+rVV10": -0.29, "optB88-vdW": 0.07, "RPBE": 0.64, "range": "0.93 eV, 348% of their mean size (0.36 eV without RPBE)", "signs": "differ"}, "reaction_energy_eV": {"rev-vdW-DF2": -0.44, "r²SCAN+rVV10": -0.62, "optB88-vdW": -0.38, "RPBE": -0.37, "range": "0.25 eV, 55% of their mean size (0.24 eV without RPBE)", "signs": "agree"}, "rates": {"about": "By transition-state theory, at kT/h over the highest in free energy of the top and the two sides, with no tunnelling, diffusion or count of equivalent paths. Where two fragments meet, a constant is per site, and is to be multiplied by both coverages. The adsorbate's atoms vibrate harmonically on a rigid slab, with imaginary modes and those under 50 cm⁻¹ raised to that, which understates the entropy of what is loosely bound.", "°C": [200, 300, 400], "forward": {"rev-vdW-DF2_zero_point_change_to_the_top_eV": -0.06, "rev-vdW-DF2_prefactor_over_the_top_at_300_°C_per_s": "3.4e+12", "log10_rate_constant_per_s": {"rev-vdW-DF2": [5.1, 6.5, 7.4], "r²SCAN+rVV10": [4.9, 6.3, 7.3], "optB88-vdW": [4.7, 6.1, 7.1], "RPBE": [4.0, 5.6, 6.7], "range": [1.1, 0.9, 0.7], "range_without_RPBE": [0.4, 0.4, 0.3]}}, "backward": {"rev-vdW-DF2_zero_point_change_to_the_top_eV": 0.02, "rev-vdW-DF2_prefactor_over_the_top_at_300_°C_per_s": "5.3e+12", "log10_rate_constant_per_s": {"rev-vdW-DF2": [-0.1, 2.1, 3.7], "r²SCAN+rVV10": [-2.3, 0.3, 2.2], "optB88-vdW": [0.1, 2.3, 3.9], "RPBE": [-0.5, 1.8, 3.4], "range": [2.4, 2.0, 1.7], "range_without_RPBE": [2.4, 2.0, 1.7]}}, "from_the_gas": {"about": "Of an ideal gas that is trapped at every collision, and then either leaves or takes this step, on 15 sites a nm².", "collisions_per_site_and_s_at_10_Pa": [9800.0, 8900.0, 8200.0], "log10_chance_per_collision": {"rev-vdW-DF2": [-3.3, -3.3, -3.4], "r²SCAN+rVV10": [-1.0, -1.5, -1.8], "optB88-vdW": [-4.8, -4.6, -4.5], "RPBE": [-10.8, -9.6, -8.7], "range": [9.8, 8.1, 6.9], "range_without_RPBE": [3.8, 3.1, 2.7]}}}, "in_rev-vdW-DF2": {"apart": {"SiH2F2*": "Si to 2 Ni; H to 1 Ni (×2)", "F*": "F to 1 Si", "SiH2F*": "Si to 1 Ni and 2 Si; H to 1 Si; H to 2 Ni"}, "along_the_path": {"before": {"eV_against_the_top_on_the_structures_mesh": -0.76, "parting_F1–Si2_Å": 1.61, "bonded": "Si to 2 Ni; H to 1 Ni (×2)"}, "top": {"eV_against_the_top_on_the_structures_mesh": 0.0, "parting_F1–Si2_Å": 2.26, "bonded": "F to 1 Si; Si to 2 Ni and 1 Si; H to 1 Ni (×2)"}, "after": {"eV_against_the_top_on_the_structures_mesh": -0.76, "parting_F1–Si2_Å": 3.81, "bonded": "F to 1 Si; Si to 2 Ni and 1 Si; H to 1 Ni (×2)"}}, "at_the_top": {"bonds_to_the_slab_Å": {"F1–Si(s)": [1.74], "Si2–Ni(s)": [2.15, 2.23], "Si2–Si(s)": [2.84], "H3–Ni(s)": [1.61], "H4–Ni(s)": [1.68]}, "own_bonds_Å": {"F1–Si2": 2.26, "Si2–H3": 1.71, "Si2–H4": 1.61, "Si2–F5": 1.59}, "bader_charge_e": -0.51, "bader_charges_e": {"F1": -0.88, "Si2": 2.12, "H3": -0.39, "H4": -0.51, "F5": -0.84}, "work_function_eV": {"clean": 5.01, "with_it": 5.04}, "d_band_centre_of_the_bonded_atoms_when_clean_eV": -1.77, "largest_move_of_a_slab_atom_Å": 0.24, "wavenumbers_cm-1": "182i 84 100 163 190 247 322 428 471 483 887 955 1125 1535 1569", "structure_Å": "F1 0.00 0.00 1.58; Si2 -1.83 -1.31 1.73; H3 -2.73 0.12 1.50; H4 -0.86 -2.59 1.57; F5 -1.97 -1.30 3.32; Si(s) -0.28 0.58 -0.03; Si(s) -3.99 -2.10 0.05; Ni(s) -2.46 -0.26 -0.04; Ni(s) -1.68 -2.86 0.12"}}, "run_times": ["a search for a fragment's poses with the learned potential PET-MAD (85 atoms): 1,268 s on 16 vCPUs (Intel Xeon).", "a search for a step's saddles with the learned potential PET-MAD (85 atoms): 1,392 s on 16 vCPUs (AMD EPYC).", "rev-vdW-DF2 search for a saddle and its ends in our DFT code, with the learned potential PET-MAD choosing the steps, 2 runs (85 atoms): 667 to 1,037 s each on 16 vCPUs (AMD EPYC, Intel Xeon).", "rev-vdW-DF2 relaxation of a slab in our DFT code (80 atoms): 40 s on 16 vCPUs (Intel Xeon).", "rev-vdW-DF2 single point on a slab in our DFT code, with a search for lower electronic states, 3 runs (80 to 85 atoms): 25 to 288 s each on 16 vCPUs (AMD EPYC, Intel Xeon).", "r²SCAN+rVV10 single point on a slab in our DFT code, with a search for lower electronic states, 2 runs (80 to 85 atoms): 190 to 243 s each on 16 vCPUs (AMD EPYC, Intel Xeon).", "optB88-vdW single point on a slab in our DFT code, with a search for lower electronic states, 2 runs (80 to 85 atoms): 48 to 53 s each on 16 vCPUs (AMD EPYC, Intel Xeon).", "RPBE single point on a slab in our DFT code, with a search for lower electronic states, 2 runs (80 to 85 atoms): 28 to 68 s each on 16 vCPUs (AMD EPYC, Intel Xeon).", "searches for saddles and their ends with a learned potential, and not DFT (85 atoms): 31 s on one shared H100.", "rev-vdW-DF2 force constants of an adsorbate by finite differences in our DFT code (85 atoms): 930 s on 16 vCPUs (AMD EPYC)."]}